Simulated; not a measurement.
{"series": "Capture at the levels of C_Al–Si_Al in α-Al₂O₃", "what_changes": "the charge", "about": "These values are gathered from the members' own records, and the series may have further members that aren't given here. A pair of members is compared in the methods that have both. The methods disagree on it if two put it in opposite orders, each by more than any stated margin, and it's otherwise too close to tell if one is within that margin. Signs are counted likewise. A percentage is null where the mean size is within the margin. Agreement between methods doesn't show that they're right.", "quantities": [{"quantity": "the level above the valence band, in eV", "methods_and_checks": ["DFT, in supercells of 120 to 224 sites, with the screened hybrid HSE06, r²SCAN with 1/ε∞ of exact exchange (DD-r²SCAN), the middle-range hybrid HISS and plain r²SCAN. Each has its own band edges and its own curves, along the line between the two charges' minima. A small v is a vacancy. HSE06's levels passed their lab check, missing 55 measured ones, mostly in Si, Ge and GaN, by 0.13 eV on average (10% of the gap), while HISS's and r²SCAN's failed it. HSE06's differences within a host missed by 0.14 eV, nearly their own mean size, its only three in oxides were about 0.4 eV too shallow, and no gate oxide or silicon nitride was checked."], "members": [{"member": "(+2/+1)", "note": "Its own record has further notes. In C_Al–Si_Al(+1), C has left its site.", "HSE06": 4.39, "DD-r²SCAN": 5.37, "HISS": 5.01, "r²SCAN": 3.47}, {"member": "(+1/0)", "note": "Its own record has further notes. In C_Al–Si_Al(+1), C has left its site. In C_Al–Si_Al(0), C has left its site.", "HSE06": 4.73, "DD-r²SCAN": 5.97, "HISS": 5.5, "r²SCAN": 3.95}, {"member": "(-1/-2)", "note": "Its own record has further notes. In C_Al–Si_Al(-1), Si has left its site. In C_Al–Si_Al(-2), C has left its site.", "HSE06": 5.72, "DD-r²SCAN": 6.95, "HISS": 6.54, "r²SCAN": 4.85}], "agreement": {"margin": 0.03, "all methods": {"on_each_member's_sign": {"agree": 3, "disagree": 0}, "on_each_pair's_order": {"agree": 3, "disagree": 0}}, "DD-r²SCAN against HSE06": {"on_each_member's_sign": {"agree": 3, "disagree": 0}, "on_each_pair's_order": {"agree": 3, "disagree": 0}, "mean_difference": 1.15, "mean_absolute_difference_as_percent_of_the_mean_size": 23.2, "mean_absolute_difference_in_changes_between_members_as_percent_of_their_mean_size": 19.5}, "HISS against HSE06": {"on_each_member's_sign": {"agree": 3, "disagree": 0}, "on_each_pair's_order": {"agree": 3, "disagree": 0}, "mean_difference": 0.737, "mean_absolute_difference_as_percent_of_the_mean_size": 14.9, "mean_absolute_difference_in_changes_between_members_as_percent_of_their_mean_size": 15.0}, "r²SCAN against HSE06": {"on_each_member's_sign": {"agree": 3, "disagree": 0}, "on_each_pair's_order": {"agree": 3, "disagree": 0}, "mean_difference": -0.857, "mean_absolute_difference_as_percent_of_the_mean_size": 17.3, "mean_absolute_difference_in_changes_between_members_as_percent_of_their_mean_size": 10.5}}}, {"quantity": "the mean of the two charges' relaxation energies, in eV", "methods_and_checks": ["DFT, in supercells of 120 to 224 sites, with the screened hybrid HSE06, r²SCAN with 1/ε∞ of exact exchange (DD-r²SCAN), the middle-range hybrid HISS and plain r²SCAN. Each has its own band edges and its own curves, along the line between the two charges' minima. A small v is a vacancy. These missed their lab check: 20 in HSE06, mostly in GaN, were too large by 0.17 eV on average (53% of their mean), as an offset and not a factor, though changes within a host were good to 28%."], "members": [{"member": "(+2/+1)", "note": "Its own record has further notes. In C_Al–Si_Al(+1), C has left its site.", "HSE06": 2.06, "DD-r²SCAN": 2.21, "HISS": 2.17, "r²SCAN": 2.01}, {"member": "(+1/0)", "note": "Its own record has further notes. In C_Al–Si_Al(+1), C has left its site. In C_Al–Si_Al(0), C has left its site.", "HSE06": 2.68, "DD-r²SCAN": 2.88, "HISS": 2.87, "r²SCAN": 2.65}, {"member": "(-1/-2)", "note": "Its own record has further notes. In C_Al–Si_Al(-1), Si has left its site. In C_Al–Si_Al(-2), C has left its site.", "HSE06": 2.52, "DD-r²SCAN": 2.61, "HISS": 2.63, "r²SCAN": 2.46}], "agreement": {"margin": 0.03, "all methods": {"on_each_member's_sign": {"agree": 3, "disagree": 0}, "on_each_pair's_order": {"agree": 3, "disagree": 0}}, "DD-r²SCAN against HSE06": {"on_each_member's_sign": {"agree": 3, "disagree": 0}, "on_each_pair's_order": {"agree": 3, "disagree": 0}, "mean_difference": 0.147, "mean_absolute_difference_as_percent_of_the_mean_size": 6.1, "mean_absolute_difference_in_changes_between_members_as_percent_of_their_mean_size": 17.7}, "HISS against HSE06": {"on_each_member's_sign": {"agree": 3, "disagree": 0}, "on_each_pair's_order": {"agree": 3, "disagree": 0}, "mean_difference": 0.137, "mean_absolute_difference_as_percent_of_the_mean_size": 5.6, "mean_absolute_difference_in_changes_between_members_as_percent_of_their_mean_size": 12.9}, "r²SCAN against HSE06": {"on_each_member's_sign": {"agree": 3, "disagree": 0}, "on_each_pair's_order": {"agree": 3, "disagree": 0}, "mean_difference": -0.0467, "mean_absolute_difference_as_percent_of_the_mean_size": 1.9, "mean_absolute_difference_in_changes_between_members_as_percent_of_their_mean_size": 4.8}}}, {"quantity": "the classical barrier to capturing an electron, in eV, where the level is in the gap and the curves give one under 2.5", "methods_and_checks": ["DFT, in supercells of 120 to 224 sites, with the screened hybrid HSE06, r²SCAN with 1/ε∞ of exact exchange (DD-r²SCAN), the middle-range hybrid HISS and plain r²SCAN. Each has its own band edges and its own curves, along the line between the two charges' minima. A small v is a vacancy. These missed their lab check: half of 16 in HSE06 were 0.12 to 2.3 eV where the measured activation energy is under 0.09, so a high one doesn't show that the real capture is slow."], "members": [{"member": "(+2/+1)", "note": "Its own record has further notes. In C_Al–Si_Al(+1), C has left its site."}, {"member": "(+1/0)", "note": "Its own record has further notes. In C_Al–Si_Al(+1), C has left its site. In C_Al–Si_Al(0), C has left its site.", "r²SCAN": 0.06}, {"member": "(-1/-2)", "note": "Its own record has further notes. In C_Al–Si_Al(-1), Si has left its site. In C_Al–Si_Al(-2), C has left its site.", "HSE06": 0.0, "r²SCAN": 0.0}]}, {"quantity": "the classical barrier to capturing a hole, in eV, where the level is in the gap and the curves give one under 2.5", "methods_and_checks": ["DFT, in supercells of 120 to 224 sites, with the screened hybrid HSE06, r²SCAN with 1/ε∞ of exact exchange (DD-r²SCAN), the middle-range hybrid HISS and plain r²SCAN. Each has its own band edges and its own curves, along the line between the two charges' minima. A small v is a vacancy. These missed their lab check: half of 16 in HSE06 were 0.12 to 2.3 eV where the measured activation energy is under 0.09, so a high one doesn't show that the real capture is slow."], "members": [{"member": "(+2/+1)", "note": "Its own record has further notes. In C_Al–Si_Al(+1), C has left its site."}, {"member": "(+1/0)", "note": "Its own record has further notes. In C_Al–Si_Al(+1), C has left its site. In C_Al–Si_Al(0), C has left its site."}, {"member": "(-1/-2)", "note": "Its own record has further notes. In C_Al–Si_Al(-1), Si has left its site. In C_Al–Si_Al(-2), C has left its site. HSE06's is not found, as too few points count. r²SCAN's rests on an extended curve."}]}]}